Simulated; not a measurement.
{"formula": "Cu2Au3Al2", "space_group": "Immm", "property": "optical response and colour of a metal", "method": {"name": "r²SCAN", "program": "dft", "known_error": "In our tests on 21 metals, its reflectance near 633 nm missed the measured one by 4 percentage points in the median, but by 19 to 28 in copper, TiN and AuAl₂, and in an earlier test by 38 in VN."}, "notes": ["The spectrum is that of independent particles, without local fields or spin–orbit coupling. The free electrons' damping isn't calculated, but taken as 0.1 eV. The transitions between bands are smeared by 0.1 eV, and their lifetimes, which would smooth peaks and dips, are left out.", "A reflectance is a flat surface's at normal incidence, and the colour is that of its mirror reflection in daylight. They and ε are means over polarisations. The film is free-standing and has that mean ε, and the sunlight is AM1.5G. The sphere is far smaller than the wavelength, and a value for a range is a mean over photon energy.", "r²SCAN puts the filled d bands of Cu and Au too high, so any transitions from them begin too low, in a true metal by some tenths of an eV.", "The lowest plasmon is taken as the first energy at which ε₁ rises through zero with an ε₂ under 2, or under 5 if that zero is sharp. The strongest peak of energy loss can lie far higher. Over 8 eV ε₁ often grazes zero, so the plasmon can be many eV wide, and another zero could have counted. Its energy hasn't been tested against measurement."], "structure": {"cell": {"a": 2.843, "b": 4.199, "c": 17.554}, "sites": [["Cu", "4i", 0, 0, 0.4328], ["Au", "2a", 0, 0, 0], ["Au", "4j", 0.5, 0, 0.3011], ["Al", "4j", 0.5, 0, 0.1412]], "relaxed_in": "r²SCAN", "starting_structure": "a calculated one from the Alexandria database"}, "values": {"unscreened_plasma_energy_of_free_electrons_eV": 6.67, "least_unscreened_plasma_energy_over_polarisations_eV": 6.16, "polarisation_of_plasmon_and_onset": "along b", "lowest_plasmon_eV": 13.24, "interband_onset_eV": null, "reflectance_percent": {"450 nm": 61, "550 nm": 61, "633 nm": 61, "650 nm": 62}, "permittivity_at_633_nm": {"ε1": -5.7, "ε2": 20}, "interband_ε2": {"0.5 eV": 50, "0.75 eV": 38, "1 eV": 29, "1.25 eV": 24, "1.5 eV": 19, "2 eV": 20, "3 eV": 11, "5 eV": 5.3}, "plasmonic_quality_−ε1/ε2_at_633_nm": 0.29, "colour_CIELAB": {"L*": 83, "a*": 0, "b*": 1, "C*": 1}, "sunlight_absorbed_by_an_opaque_piece_percent": 31, "daylight_through_a_10_nm_film_percent": 22, "width_of_hyperbolic_range_eV": 0.0, "absorption_of_a_small_sphere_in_water_um2_per_um3": {"400 to 700 nm": 16, "700 to 1350 nm": 4.5}, "mean_interband_ε2_from_800_to_2500_nm": 31}, "ground_state": {"method": "r²SCAN", "program": "dft", "energy_above_hull_meV_per_atom": 91, "magnetic_order": "none"}, "notes_on_the_results": {"notes": ["The free electrons' plasma energy is 6.67 eV (6.2 along a, 7.2 along b and 6.6 along c). The plasmon is given for light polarised along b, where the crystal conducts best. With the transitions between bands, the lowest plasmon lies at 13.24 eV, where that polarisation's ε₁ rises through zero and ε₂, with the free electrons' part, is 1.7.", "For light polarised along b, the ε₂ of the transitions between bands is already over 1 at 0.3 eV, the lowest energy that is looked at, so no onset is given. A clear window, in which it stays under 1 just above the plasmon, is looked for only where the plasmon lies under 5 eV.", "At 633 nm, by axis, ε is 0.84 + 25i along a, −10 + 16i along b and −7.9 + 19i along c. Depending on the polarisation, it reflects 57% along a, 65% along b and 62% along c, a contrast of 9 points by the unrounded values.", "The absorption of a small sphere of it in water has no strong, clear peak between 0.5 and 5 eV, but rises to 88 μm² per μm³ by 5 eV. The sphere's plasmon needs ε₁ near −3.5 and a small ε₂.", "From 5.53 eV to 6.05 eV, ε₁ is negative for one polarisation and positive for another, and that is the widest of several such stretches. But to count as hyperbolic it has to be larger in size than ε₂ in both, and no such range is 0.05 eV wide. Within that stretch it comes nearest at 5.60 eV, where ε is 0.16 + 4.8i along a, −0.98 + 5.2i along b and −0.75 + 4.5i along c."]}, "run_times": {"this_property": ["r²SCAN single point with independent-particle optics (7 atoms, 640 k-points, 320-point k-mesh for the optics, 85 bands, k·p interpolation between the k-points): 2.3 min on 4 vCPUs (Intel Xeon)."]}}